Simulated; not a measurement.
{"formula": "Cd3BeSe4", "space_group": "P-43m", "property": "point defect", "of": {"defect": "Cd vacancy"}, "method": {"name": "r²SCAN+rVV10 supercell at one k-point, searched from several starting structures in PBEsol, corrected for its size, and set against HSE06's band edges", "program": "VASP 6.6.1, with our DFT code for the band edges and the permittivity, and pydefect 0.10.1 for the correction", "known_error": "This sort of defect wasn't checked systematically, but donors' levels deeper than 0.1 eV were 0.4 eV from measured ones on average, and anion vacancies' 0.6 eV, and localised holes were up to 0.8 eV too deep; formation energies were 0.5 eV off for Schottky and Frenkel pairs, nearly all in halides, and a like calculation of neutral oxygen vacancies was 0.8 eV off."}, "notes": ["Charges from +4 to −2 were calculated, in a supercell of 48 atoms whose images lie 10.1 Å apart. There, at one mean-value k-point, away from Γ, VASP relaxed 30 defect structures with PBEsol, and then, with r²SCAN+rVV10, the best at each charge that the defect held. A relaxation stops, often at its first step in the second functional, once it is predicted to gain under 4 meV more in the first or 8 meV in the second, and that gain is counted. One that runs out of steps may have up to 50 meV left. The size correction (after Kumagai and Oba) uses a static permittivity of 9.6.", "At a charge of 0 or above, the vacancy's holes can bond the anions around it in many ways. So further starting structures brought those anions together, or moved one towards the empty site. The most promising new structures, if any, were also relaxed in r²SCAN+rVV10, and count where it finds them clearly lower. A still lower one isn't ruled out.", "The remaining notes are on the crystal's structure and ground state.", "The gap in r²SCAN+rVV10 is typically 20 to 30% too narrow, by our tests."], "caution": "Some of these results are doubtful; see the notes after them.", "values": {"host_band_gap_eV": 2.12, "stable_charges": [2, 0, -1, -2], "further_charges_may_be_stable": true, "transition_levels": [{"charges": "+2/0", "above_valence_band_eV": 0.36, "below_conduction_band_eV": 1.76}, {"charges": "0/-1", "above_valence_band_eV": null, "below_conduction_band_eV": null}, {"charges": "-1/-2", "above_valence_band_eV": 1.12, "below_conduction_band_eV": 1.0, "kind": "hole localised at the defect"}], "formation_energy_with_fermi_level_at_valence_band_top_eV": {"+2": 1.13, "0": 1.85, "-1": 2.47, "-2": 3.6}, "formation_energy_with_fermi_level_in_mid_gap_eV": 1.41, "growth_for_these_energies": {"favours_the_defect": "most", "chemical_potentials_from_elements_at_0_K_eV": {"Cd": -1.45}, "in_equilibrium_with": ["the phases into which the crystal would decompose, in its place", "elemental Se", "solid CdSe from the Materials Project"]}, "opposite_growth": {"chemical_potentials_from_elements_at_0_K_eV": {"Cd": 0.0}, "in_equilibrium_with": ["the phases into which the crystal would decompose, in its place", "elemental Cd"], "adds_to_formation_energy_eV": 1.45}, "unpaired_electrons": {"+2": 0, "0": 0, "-1": 1, "-2": 0}, "capture_of_a_carrier": {"charge_before": -1, "captures": "electron", "zero_phonon_line_eV": 1.0, "relaxation_energy_eV": 0.41, "mean_phonon_energy_meV": 27, "huang_rhys_factor": 15.2, "classical_barrier_to_nonradiative_capture_eV": 0.21, "emission_peak_if_radiative_eV": 0.59, "emission_width_at_300_K_eV": 0.36}}, "structure": {"cell": {"a": 5.855}, "sites": [["Cd", "3c", 0, 0.5, 0.5], ["Be", "1a", 0, 0, 0], ["Se", "4e", 0.2238, 0.2238, 0.2238]], "relaxed_in": "r²SCAN+rVV10", "starting_structure": "a calculated one from the Alexandria database"}, "ground_state": {"method": "r²SCAN+rVV10", "program": "our DFT code", "energy_above_hull_meV_per_atom": 37, "magnetic_order": "none"}, "notes_on_the_results": {"notes": ["Aligned by the mean electrostatic potential, HSE06's valence-band top lies 0.27 eV below r²SCAN+rVV10's, and its conduction-band bottom 0.22 eV above r²SCAN+rVV10's, whose gap is 1.63 eV with the supercell's settings. Unless it is said below, a deep level stays put while those edges move, so its depth changes by that edge's shift.", "The level (+2/0) takes more than one electron at once, and there the charge +1 lies at most 0.36 eV higher (which is what a free hole adds to the charge of 0), so the size of any negative U isn't known. The level (0/−1) isn't settled, since if the localised hole comes out too deep, it comes out too near the valence band. The crossing (0/−2) doesn't depend on that, and lies 0.87 eV above the valence-band top. At the level (−1/−2) the hole is localised on a single Se (one with 1 Be and 2 Cd neighbours). Its energy is taken from the orbital that it empties, in the distorted cell with that orbital filled, since r²SCAN would spread it out, and moves with the valence-band top from r²SCAN to HSE06.", "At a charge of −2, its 4 nearest Se (at first 2.64 Å away) move about 0.2 Å inwards. At a charge of 0, one Se atom nearby moves 1.1 Å towards the site, and then has 1 Se at 2.40 Å and 2 Cd at 2.64 Å, while one other Se atom moves 1.0 Å towards the site. At a charge of +2, one Se atom nearby moves 3.2 Å, into the empty site, and then has 3 Se at 2.43 to 2.69 Å. At a charge of −1 the defect has the localised hole. 59% of its orbital is on one Se, with 6% on another Se nearby. The first Se's bond to Be, of 2.20 Å, lengthens by 0.07 Å, and its 2 bonds to Cd, of 2.59 Å, lengthen by 0.08 Å. The Se moves 0.31 Å relative to those neighbours.", "These energies put the crystal 37 meV per atom above its competing phases of other formulas, so it is taken as level with them, which narrows the chemical potentials' range or fixes them.", "At a charge of −1 the defect can capture an electron from the conduction-band bottom, which frees 1.00 eV. The atoms then move, by 4.8 amu^½ Å in mass-weighted distance, and give 0.41 eV to phonons, so the emission peaks at 0.59 eV. Of that relaxation, 0.11 eV is the correction for the cell's size, mostly for the ions' polarisation beyond it. The motion and its forces are only those within the cell. By the forces that set off that motion, the phonons' mean energy is 27 meV, and so the Huang–Rhys factor is 15. That makes the band 0.25 eV wide at half its height in the cold, and 0.36 eV at 300 K. The two states' parabolas cross 0.21 eV up, which is the classical barrier to capture without light. Any error in HSE06's gap passes into these energies. Stiff modes rule the phonons' mean energy, so the Huang–Rhys factor is a lower bound. In our tests in GaN, this method's emission peaks were 0.15 to 0.9 eV too low.", "These numbers aren't settled, and are only for information. Counted from the valence-band top, the runs put the level (0/−1) at 0.62 eV.", "With the Fermi level less than 0.32 eV below the conduction-band bottom its energy is below zero, so it would form until it had pushed the Fermi level back.", "The charge −1 is stable by only 0.25 eV, which is within this method's error, so it may not be stable at all. At a charge of +2 it has in effect become Se on Cd's site beside a vacancy of Se. No barrier to that change was calculated, so a plain vacancy may persist, with other levels. Only the nearest neighbours are listed, so longer bonds may be left out."]}, "run_times": {"this_property": ["Our DFT code, r²SCAN single point, 2 runs (8 atoms): 6 s (54 k-points) and 11 s (256 k-points) on 4 vCPUs (AMD EPYC).", "Our DFT code, r²SCAN single point with band energies, 2 runs (8 atoms, 54 k-points): 7 s (bands at 6 k-points) and 8 s (bands at 19 k-points) on 4 vCPUs (AMD EPYC).", "Our DFT code, HSE06 single point with band energies (8 atoms, 54 k-points, bands at 1 k-point): 24 s on 16 vCPUs (AMD EPYC).", "Our DFT code, r²SCAN single point with band energies (8 atoms, 5×5×5 k-mesh, bands at 4 k-points): 7 s on 4 vCPUs (AMD EPYC).", "Our DFT code, r²SCAN DFPT Γ-point phonons, permittivity and Born charges with their ground state (8 atoms, 5×5×5 k-mesh, further k-points of its own for the field's response): 39 s on 16 vCPUs (AMD EPYC).", "pydefect, finite-size charge corrections, 36 runs: 2 to 5 s each on 4 vCPUs, summing to 88 s.", "Its runs, timed or not, include those on the perfect crystal, and any on an element, but not those behind its hull of competing phases."]}}